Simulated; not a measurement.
{"formula": "GdPt2", "space_group": "Fd-3m", "property": "relaxed structure and ground state", "method": {"name": "r²SCAN", "program": "VASP 6.6.1", "in_general": "The crystal is relaxed with density functional theory in VASP, a plane-wave PAW code, using r²SCAN, a meta-GGA functional, with spin. DFT starts from a learned potential's guess (PET-MAD or PET-OMat) where that lies near the starting structure, and from the starting structure too where the guess goes far. A few collinear magnetic orders are tried wherever a moment survives, and the relaxation keeps the starting symmetry unless such an order lowers it. All this is at 0 K, for perfectly ordered crystals, without zero-point energy, spin–orbit coupling, a Hubbard U or long-range dispersion forces. VASP gives the energies, forces and stresses, and our own optimiser moves the atoms and the cell, with the stress corrected for the finite cutoff."}, "caution": "Some of these results are doubtful; see the notes after them.", "values": {"volume_Å3_per_atom": 18.84, "density_g_per_cm3": 16.08, "formation_energy_eV_per_atom": -1.148, "cohesive_energy_eV_per_atom": 6.26, "band_gap_eV": 0.0, "magnetic_order": "ferromagnetic", "net_spin_moment_μB_per_formula_unit": 7.14, "largest_atomic_spin_moment_μB": 7.1}, "structure": {"origin_choice": 2, "cell": {"a": 7.675}, "sites": [["Gd", "8a", 0.125, 0.125, 0.125], ["Pt", "16d", 0.5, 0.5, 0.5]], "relaxed_in": "r²SCAN", "starting_structure": "a measured one from the Crystallography Open Database", "before_relaxation": {"space_group": "Fd-3m", "origin_choice": 2, "cell": {"a": 7.634}, "sites": [["Gd", "8a", 0.125, 0.125, 0.125], ["Pt", "16d", 0.5, 0.5, 0.5]]}}, "measured": ["Measured at an unlisted temperature: a = 7.634 Å (Journal of Physics F 6, 1125, 1976; COD 1522996). The relaxed volume is 1.6% larger."], "notes_on_the_results": {"notes": ["Relaxed GdPt₂: space group Fd-3m, 6 atoms in the primitive cell, 18.84 Å³ per atom, 16.08 g/cm³", "Neighbours: Gd has 12 Pt at 3.18 Å and 4 Gd at 3.32 Å. Pt has 6 Pt at 2.71 Å and 6 Gd at 3.18 Å [icosahedron].", "Formation energy: −1.148 eV per atom, from ferromagnetic hcp Gd (space group P6_3/mmc) and fcc Pt (space group Fm-3m).", "Cohesive energy: 6.26 eV per atom, from free atoms. The elements' own are Gd 4.02, Pt 5.65. These all leave out spin–orbit coupling, which usually lowers a free atom's energy more than a bound one's, and so would probably lower the crystal's cohesive energy.", "Magnetism: undecided, since the lowest states are too close to rank with confidence. One has opposed spins and no net moment, and the results here are for another, which is ferromagnetic, with a net moment of 7.14 μB per formula unit (μ₀M = 1.473 T). The moments within atomic spheres, whose radii are about 0.4 of each atom's shortest bond and so grow with it, are Gd 7.10, Pt −0.06 μB.", "This is the lowest state found from five collinear starts. On the structure relaxed from parallel spins, rougher runs with fewer k-points give the states these energies in meV per Gd, by the share of Gd–Gd pairs that are opposed: 3/4 at 3.32 Å, −1.8; parallel, 0; 1/4 at 3.32 Å, +0.9; half at 3.32 Å, +1.6; all at 3.32 Å, +9.0. With the full k-points, and relaxed only where that promised a gain, the best other state lies 3.5 meV per Gd higher.", "Band gap (r²SCAN): none, so it is a metal. The density of states at the Fermi level, averaged over about 0.1 eV, is 0.49 per eV per atom. Its spin polarisation is 16%, in favour of the majority spin."]}, "run_times": {"this_calculation": ["VASP, r²SCAN single point, 7 runs (spin-polarised): from 74 s (6 atoms, 4×4×4 k-mesh, light settings) to 14 min (12 atoms, 108 k-points, light settings) on 4 vCPUs (AMD EPYC), summing to 43 min.", "VASP, r²SCAN single point, 2 runs (12 atoms, spin-polarised): 5.5 min (108 k-points, light settings) and 6.6 min (256 k-points) on 16 vCPUs (AMD EPYC).", "The learned potential PET-OMat, finite-difference Hessian to precondition DFT's relaxation (6 atoms): 9 s on 4 vCPUs (AMD EPYC).", "VASP, r²SCAN relaxation (6 atoms, 6×6×6 k-mesh, spin-polarised, 2 steps): 4.9 min on 16 vCPUs (AMD EPYC).", "VASP, r²SCAN single point with band energies (6 atoms, 8×8×8 k-mesh, bands at 45 k-points, spin-polarised): 2.4 min on 16 vCPUs (AMD EPYC).", "Together these used 8.1 vCPU-hours."]}}